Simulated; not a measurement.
{"formula": "Fe4Pd15Sb", "space_group": "P4/mmm", "property": "Mössbauer parameters", "of": {"nucleus": "121Sb"}, "method": {"name": "r²SCAN", "program": "dft", "known_error": "In our tests its isomer shifts missed 16 measured ones by 0.5 mm/s on average, and its quadrupole couplings missed 83 measured ones of various elements, three of them Sb's, by 10% in the median."}, "notes": ["The parameters are for atoms at rest. Velocities are for the γ ray of 37.13 keV. The coupling is eQVzz, for the ground level's tabulated quadrupole moment Q of −543 mb (Stone, IAEA, INDC(NDS)-0833, 2021).", "The hyperfine field rests on the calculated magnetic order, leaves out its orbital and dipolar parts, and isn't given as a value. At Sb in Pd₂MnSb it was 15% too large (Phys. Rev. C 13, OSTI 7362589).", "The isomer shift is against InSb, from the density at the nucleus by a straight line that is fitted to the measured shifts of 16 sites. In our tests that line put InSb itself at +0.47 mm/s, and not at zero. How well it ranks similar crystals hasn't been tested.", "Spin–orbit coupling is left out, which can move the gradients at and beside Sb. In our tests it moved some heavy elements' by next to nothing, and Bi's in Bi₂Se₃ by over half.", "The gradients are those of the magnetic state, whose order, uneven filling of the orbitals or slight distortion can give a site a gradient or an asymmetry that the structure's symmetry forbids.", "The remaining notes are on the crystal's structure and ground state.", "r²SCAN puts the magnetic metals Cr, Fe and Co too low in energy beside many of their compounds, so one that has been made can seem unstable, most of all where that element is among its competing phases.", "r²SCAN can give a metal moments that are too large, or that the real one lacks, and can choose the wrong order."], "caution": "The crystal's structure or ground state is in some doubt; see the notes after the results.", "structure": {"cell": {"a": 3.902, "c": 19.396}, "sites": [["Fe", "2g", 0, 0, 0.2062], ["Fe", "2g", 0, 0, 0.4017], ["Pd", "1c", 0.5, 0.5, 0], ["Pd", "2e", 0, 0.5, 0.5], ["Pd", "2h", 0.5, 0.5, 0.2054], ["Pd", "2h", 0.5, 0.5, 0.402], ["Pd", "4i", 0, 0.5, 0.1073], ["Pd", "4i", 0, 0.5, 0.3039], ["Sb", "1a", 0, 0, 0]], "relaxed_in": "r²SCAN", "starting_structure": "a calculated one from the Alexandria database"}, "values": {"sites": {"Sb": {"isomer_shift_mm_per_s": 0.62, "quadrupole_coupling_mm_per_s": -1.28, "Vzz_1e21_V_per_m2": 2.92, "asymmetry": 0, "Vzz_axis": "along c", "contact_hyperfine_field_T": null}}}, "ground_state": {"method": "r²SCAN", "program": "dft", "energy_above_hull_meV_per_atom": 17, "magnetic_order": "antiferromagnetic", "kind_of_order_is_decided_in_this_method": false}, "notes_on_the_results": {"notes": ["At Sb the calculation gives a contact hyperfine field of zero.", "By Löwdin's projections, Sb's valence shell holds 1.62 s and 3.17 p electrons, of which the p orbital along the axis of Vzz holds 1.06 electrons, and the two across it 1.05 each on average. These counts move charge from anions to cations, so they compare only between sites with like neighbours, and to about 0.03 electron. In our tests an imbalance of under 0.2 electron followed the gradient poorly. In a few test crystals an s electron was worth about −19 mm/s of shift, and a p electron +1.", "The remaining notes are on the crystal's structure and ground state.", "The magnetic order is undecided, since the lowest states are too close to rank with confidence."]}, "run_times": {"this_property": ["r²SCAN single point with electric field gradients, 2 runs (40 atoms, spin-polarised): 2.2 min (128 k-points) and 3.7 min (196 k-points) on 16 vCPUs (Intel Xeon).", "r²SCAN single point (40 atoms, 392 k-points, spin-polarised): 9.3 min on 16 vCPUs (Intel Xeon).", "Together these used 4.1 vCPU-hours."]}}